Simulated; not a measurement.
{"material": "P-6m2 MoP(10-11) on I4/mmm In(101)", "family": "joints between two conductors", "design": {"substrate": "In", "film": "MoP", "fit": 1}, "method": "One abrupt interface between two stoichiometric slabs in vacuum, at 0 K, with the film strained to the substrate. Indices are on the axes of each space group's standard setting. Each crystal was relaxed beforehand in r²SCAN+rVV10 in VASP. The learned potential PET-MAD ranked its faces and endings, and with D3 chose the arrangement, and but for magnetic metals and some other magnets set the film's thinning and inner displacements and each slab's far face, which DFT holds as they are. r²SCAN+rVV10 in our DFT code (PAW, 480 eV, dipole correction) relaxed up to 6 Å on each side of the interface, and the same atoms of each slab alone, for up to three pairs of endings. The values are those of the pair with the highest work of separation less the cost of its two cuts, which is the potential's less what the bare slabs gain in DFT.", "check_against_measurements": {"summary": "The works were compared with published values for 30 pairs. The 6 pairs of solid elements, whose values rest on estimated surface energies, were 0.27 J/m² off (root mean square), but the 24 of a metal on a carbide, nitride or boride, mostly measured as liquid drops and then raised by 28% (the median by which the solid metals' calculated surface energies exceed their liquids' measured surface tensions), were 1.3 J/m² too high on average, and their differences hardly beat predicting none (1.15 against 1.26 J/m²). The work functions of 41 faces, nearly all of elements, were 0.31 eV off, and 0.11 eV too low on average. Works between other compounds, and the distance, are unchecked. About a fifth of the library was added after this comparison: most of its magnets, ordered alloys and semimetals, every crystal of over 24 atoms, and those with Pr, Nd or a noble gas.", "properties": {"work of separation": {"bar": "missed, with an error in a change of 1.18 J/m², against a bar of 0.45 and 1.44 for predicting no change", "least_change_taken_as_resolved": "1.45 J/m²"}, "contact potential": {"bar": "missed, with an error in a change of 0.41 eV, against a bar of 0.30 and 0.82 for predicting no change", "least_change_taken_as_resolved": "0.45 eV"}}}, "warnings": ["Nothing tests how far the two crystals would react in time, or whether this interface could be grown. Other faces, endings or oxygen contents can give very different values."], "caution": "Some of these results are doubtful; see the notes after them.", "substrate": {"formula": "In", "space_group": "I4/mmm", "face": "(101)", "cells_in_the_ending": 1, "outer_planes_before_relaxing": "In, In at 2.7 Å", "bare_work_function_eV": 4.02}, "film": {"formula": "MoP", "space_group": "P-6m2", "face": "(10-11)", "cells_in_the_ending": 1, "outer_planes_before_relaxing": "Mo, P at 0.4 Å, Mo at 2.1 Å, P at 2.5 Å", "on_the_relaxed_bare_face": "each element's outermost atom lies at a depth of 0.0 Å for Mo and 0.0 Å for P", "note": "The lattice lengths are the unstrained crystal's, and the bare levels the strained film's.", "bare_work_function_eV": 4.3}, "fit": "4 cells of MoP(10-11) on 6 of In(101), with [1-210] along [010], in 57.2 Å² and 78 atoms; the film is strained by +2.4% and +2.1% in the plane and −0.9% along its normal", "values": {"work_of_separation_J_per_m2": 2.33, "shortest_distance_across_A": 2.77, "contact_potential_eV": 0.28}, "standard_errors": {}, "definitions": {"work_of_separation_J_per_m2": "The energy to part the interface into two relaxed slabs, with the film still strained.", "shortest_distance_across_A": "The shortest distance between an atom of the substrate and one of the film.", "contact_potential_eV": "The film's work function less the substrate's, on the bare faces that join."}, "search": ["the learned potential PET-MAD, with D3's dispersion, relaxed 32 placings, and has a work of separation of 2.38 J/m² for this one", "MoP ends, before relaxing and in one cell of its face, in Mo, P at 0.4 Å, Mo at 2.1 Å, P at 2.5 Å"], "other_endings": [], "bonding": "shortest distance across 2.77 Å (P–In, the film's atom first); contacts within 1.17 times their covalent radii and 0.7 Å of both atoms' shortest: P–In 10.5 per nm² at 2.77–2.82 Å, Mo–In 24.5 per nm² at 2.86–3.23 Å", "structure": {"cell_A": [[3.307, 0.0, 0.0], [0.0, 17.291, 0.0], [0.0, 0.0, 38.4]], "symbols": "In In In In In In In In In In In In In In In In In In In In In In In In In In In In In In P Mo P Mo P Mo P Mo P Mo P Mo P Mo P Mo P Mo P Mo P Mo P Mo P Mo P Mo P Mo P Mo P Mo P Mo P Mo P Mo P Mo P Mo P Mo P Mo", "substrate_atoms": 30, "positions_from_the_learned_potential_A": [[1.65, 12.58, 7.36], [0.0, 11.59, 10.07], [3.31, 13.5, 12.7], [1.46, 12.46, 15.22], [0.79, 11.99, 17.99], [3.31, 15.46, 7.36], [1.65, 14.47, 10.07], [1.65, 16.38, 12.7], [3.11, 15.25, 15.66], [0.8, 14.9, 18.49], [1.65, 6.81, 7.36], [0.0, 5.83, 10.07], [3.31, 7.73, 12.7], [1.83, 6.61, 15.68], [0.79, 6.26, 18.49], [3.31, 9.7, 7.36], [1.65, 8.71, 10.07], [1.65, 10.61, 12.7], [3.04, 9.48, 15.27], [2.46, 9.24, 18.14], [1.65, 1.05, 7.36], [0.0, 0.06, 10.07], [3.31, 1.97, 12.7], [1.88, 0.84, 15.27], [2.44, 0.59, 18.14], [3.31, 3.93, 7.36], [1.65, 2.95, 10.07], [1.65, 4.85, 12.7], [0.16, 3.83, 15.22], [0.84, 3.34, 17.99], [0.8, 7.39, 31.04], [0.8, 4.88, 30.54], [2.45, 5.51, 28.94], [0.8, 7.38, 28.57], [2.45, 7.99, 26.87], [2.45, 5.51, 26.51], [0.8, 6.11, 24.79], [2.45, 7.97, 24.45], [2.45, 4.24, 22.71], [0.8, 6.1, 22.37], [2.45, 6.8, 20.66], [0.8, 8.6, 20.4], [0.8, 16.03, 31.04], [0.8, 13.52, 30.54], [2.45, 14.16, 28.94], [0.8, 16.03, 28.57], [2.45, 16.64, 26.87], [2.45, 14.16, 26.51], [0.8, 14.76, 24.79], [2.45, 16.61, 24.45], [2.45, 12.89, 22.71], [0.8, 14.74, 22.38], [2.45, 15.45, 20.66], [0.79, 17.24, 20.4], [2.45, 11.71, 31.04], [2.46, 9.2, 30.54], [0.8, 9.83, 28.94], [2.46, 11.7, 28.57], [0.8, 12.31, 26.87], [0.8, 9.84, 26.51], [2.45, 10.45, 24.78], [0.8, 12.28, 24.43], [0.8, 8.59, 22.76], [2.46, 10.43, 22.35], [0.8, 11.07, 20.58], [2.45, 12.96, 20.35], [2.45, 3.06, 31.04], [2.46, 0.56, 30.54], [0.8, 1.19, 28.94], [2.46, 3.06, 28.57], [0.8, 3.67, 26.87], [0.8, 1.19, 26.51], [2.45, 1.8, 24.78], [0.8, 3.64, 24.43], [0.8, 17.23, 22.75], [2.45, 1.78, 22.35], [0.79, 2.43, 20.57], [2.45, 4.32, 20.35]], "relaxed_positions_A": [[1.65, 12.58, 7.36], [0.0, 11.59, 10.07], [3.31, 13.5, 12.7], [1.44, 12.43, 15.21], [0.79, 12.02, 18.03], [3.31, 15.46, 7.36], [1.65, 14.47, 10.07], [1.65, 16.38, 12.7], [3.02, 15.2, 15.62], [0.78, 14.97, 18.47], [1.65, 6.81, 7.36], [0.0, 5.83, 10.07], [3.31, 7.73, 12.7], [1.91, 6.56, 15.63], [0.83, 6.32, 18.47], [3.31, 9.7, 7.36], [1.65, 8.71, 10.07], [1.65, 10.61, 12.7], [2.94, 9.47, 15.28], [2.48, 9.31, 18.19], [1.65, 1.05, 7.36], [0.0, 0.06, 10.07], [3.31, 1.97, 12.7], [2.0, 0.82, 15.28], [2.44, 0.67, 18.19], [3.31, 3.93, 7.36], [1.65, 2.95, 10.07], [1.65, 4.85, 12.7], [0.19, 3.79, 15.21], [0.83, 3.38, 18.03], [0.8, 7.45, 31.09], [0.8, 4.94, 30.59], [2.46, 5.57, 28.99], [0.8, 7.44, 28.62], [2.46, 8.05, 26.92], [2.46, 5.57, 26.55], [0.8, 6.15, 24.83], [2.46, 8.0, 24.49], [2.46, 4.25, 22.77], [0.8, 6.11, 22.41], [2.46, 6.81, 20.69], [0.82, 8.62, 20.43], [0.8, 16.09, 31.09], [0.8, 13.58, 30.59], [2.46, 14.22, 28.99], [0.8, 16.09, 28.62], [2.46, 16.7, 26.92], [2.46, 14.22, 26.55], [0.8, 14.8, 24.83], [2.45, 16.65, 24.49], [2.46, 12.9, 22.77], [0.8, 14.76, 22.41], [2.45, 15.45, 20.69], [0.79, 17.26, 20.43], [2.46, 11.77, 31.09], [2.46, 9.26, 30.59], [0.8, 9.89, 28.99], [2.46, 11.76, 28.62], [0.8, 12.37, 26.92], [0.8, 9.9, 26.55], [2.46, 10.48, 24.82], [0.8, 12.32, 24.48], [0.81, 8.58, 22.8], [2.46, 10.44, 22.39], [0.81, 11.11, 20.65], [2.46, 12.98, 20.39], [2.46, 3.12, 31.09], [2.46, 0.62, 30.59], [0.8, 1.25, 28.99], [2.46, 3.12, 28.62], [0.8, 3.73, 26.92], [0.8, 1.25, 26.55], [2.46, 1.84, 24.82], [0.8, 3.67, 24.48], [0.8, 17.22, 22.8], [2.45, 1.79, 22.39], [0.79, 2.46, 20.65], [2.45, 4.34, 20.39]], "largest_force_eV_per_A": 0.023}, "notes_on_the_results": {"warnings": ["The calculated cell of In differs in shape from its measured one by over 5%, so the fit and the strains may not be the real crystal's."]}, "run_times": ["structure search with the learned potential PET-MAD and D3 (78 atoms): 93 s on 16 vCPUs (Intel Xeon).", "r²SCAN+rVV10 relaxation of a slab in our DFT code, 3 runs (30 to 78 atoms): 47 to 202 s each on 16 vCPUs (AMD EPYC).", "r²SCAN+rVV10 single point of a slab in our DFT code, 3 runs (30 to 78 atoms): 32 to 113 s each on 16 vCPUs (AMD EPYC)."]}